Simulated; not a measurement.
{"formula": "Er3Pd7P4", "space_group": "C2/m", "property": "optical response and colour of a metal", "method": {"name": "r²SCAN", "program": "our DFT code", "known_error": "In our tests on 21 metals, its reflectance near 633 nm missed the measured one by 4 percentage points in the median, but by 19 to 28 in copper, TiN and AuAl₂, and in an earlier test by 38 in VN."}, "notes": ["The spectrum is that of independent particles, without local fields or spin–orbit coupling. The free electrons' damping isn't calculated, but taken as 0.1 eV. The transitions between bands are smeared by 0.1 eV, and their lifetimes, which would smooth peaks and dips, are left out.", "A reflectance is a flat surface's at normal incidence, and the colour is that of its mirror reflection in daylight. They and ε are means over polarisations. The film is free-standing and has that mean ε, and the sunlight is AM1.5G. The sphere is far smaller than the wavelength, and a value for a range is a mean over photon energy.", "The 4f electrons of Er are held in the core, so every transition from or to them is missing.", "The lowest plasmon is taken as the first energy at which ε₁ rises through zero with an ε₂ under 2, or under 5 if that zero is sharp. The strongest peak of energy loss can lie far higher. Over 8 eV ε₁ often grazes zero, so the plasmon can be many eV wide, and another zero could have counted. Its energy hasn't been tested against measurement.", "The remaining notes are on the crystal's structure and ground state.", "Er is calculated as trivalent, with its 4f electrons held in the core, so their moment and levels are left out. Its PAW file is pslibrary's, regenerated with an added f projector that was set by agreement with VASP."], "structure": {"cell": {"a": 15.222, "b": 3.962, "c": 9.322, "beta": 125.59}, "sites": [["Er", "2a", 0, 0, 0], ["Er", "4i", 0.3199, 0, 0.3242], ["Pd", "2c", 0, 0, 0.5], ["Pd", "4i", 0.1679, 0, 0.4206], ["Pd", "4i", 0.3044, 0, 0.9696], ["Pd", "4i", 0.4902, 0, 0.7149], ["P", "4i", 0.106, 0, 0.8193], ["P", "4i", 0.3416, 0, 0.7493]], "relaxed_in": "r²SCAN", "starting_structure": "a calculated one from the Materials Project"}, "values": {"unscreened_plasma_energy_of_free_electrons_eV": 2.63, "least_unscreened_plasma_energy_over_polarisations_eV": 2.18, "polarisation_of_plasmon_and_onset": "in the direction in which the crystal conducts best", "lowest_plasmon_eV": 16.52, "interband_onset_eV": null, "reflectance_percent": {"450 nm": 43, "550 nm": 42, "633 nm": 44, "650 nm": 43}, "permittivity_at_633_nm": {"ε1": 4.8, "ε2": 14}, "interband_ε2": {"0.5 eV": 45, "0.75 eV": 30, "1 eV": 26, "1.25 eV": 21, "1.5 eV": 18, "2 eV": 14, "3 eV": 12, "5 eV": 7.0}, "colour_CIELAB": {"L*": 71, "a*": 1, "b*": -1, "C*": 2}, "sunlight_absorbed_by_an_opaque_piece_percent": 51, "daylight_through_a_10_nm_film_percent": 32, "width_of_hyperbolic_range_eV": 0.0, "absorption_of_a_small_sphere_in_water_um2_per_um3": {"400 to 700 nm": 15, "700 to 1350 nm": 6.8}, "mean_interband_ε2_from_800_to_2500_nm": 26}, "ground_state": {"method": "r²SCAN", "program": "our DFT code", "energy_above_hull_meV_per_atom": 7, "magnetic_order_without_4f_moments": "none"}, "notes_on_the_results": {"notes": ["The free electrons' plasma energy is 2.63 eV (2.9 along b, 2.7 at 27° from c and 2.2 at 62° from a). The plasmon is given for light polarised in the direction in which the crystal conducts best. That polarisation's ε₁ first rises through zero at 0.74 eV, but with an ε₂ of 27 that is too damped to count as a plasmon. The lowest zero that is sharp, or has little loss, is the plasmon at 16.52 eV.", "For light polarised in the direction in which the crystal conducts best, the ε₂ of the transitions between bands is already over 1 at 0.3 eV, the lowest energy that is looked at, so no onset is given. A clear window, in which it stays under 1 just above the plasmon, is looked for only where the plasmon lies under 5 eV.", "At 633 nm, depending on the polarisation, the reflectance runs from 41 to 45%, a contrast of 4 points.", "The absorption of a small sphere of it in water has no strong, clear peak between 0.5 and 5 eV, but rises to 57 μm² per μm³ by 5 eV. The sphere's plasmon needs ε₁ near −3.5 and a small ε₂.", "From 0.52 eV to 1.19 eV, ε₁ is negative for one polarisation and positive for another, and that is the widest of several such stretches. But to count as hyperbolic it has to be larger in size than ε₂ in both, and no such range is 0.05 eV wide. Within that stretch it comes nearest at 0.79 eV, where ε is −8.1 + 31i at 10° from a and 8.6 + 34i nearly perpendicular to the ab plane."]}, "run_times": {"this_property": ["Our DFT code, r²SCAN single point with independent-particle optics (14 atoms, 288 k-points, 119 empty bands): 15 min on 16 vCPUs (AMD EPYC)."]}}